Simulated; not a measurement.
{"formula": "Ba3PuZr2O9", "space_group": "P-3m1", "property": "altermagnetism and spin splitting", "method": {"name": "r²SCAN+U (U = 1 eV on Pu)", "program": "dft", "known_error": "Its classing of a given order agreed with a second analysis for all 137 antiferromagnets in our tests, so it is as sure as the calculated order and structure."}, "notes": ["These values belong to the calculated collinear order, which may well not be the real one, and another order would have others.", "The values leave out spin–orbit coupling.", "The remaining notes are on the crystal's structure and ground state.", "The moments on plutonium are the spins alone, without the orbital moment, which opposes the spin and is usually as large or larger. The real moments on plutonium, and their order, may be quite different, or they may vanish.", "r²SCAN+U can choose the wrong magnetic order, or give one to a crystal that really has none."], "caution": "The crystal's structure or ground state is in some doubt; see the notes after the results.", "structure": {"cell": {"a": 6.032, "c": 7.441}, "sites": [["Ba", "1a", 0, 0, 0], ["Ba", "2d", "1/3", "2/3", 0.3252], ["Pu", "1b", 0, 0, 0.5], ["Zr", "2d", "1/3", "2/3", 0.8385], ["O", "3e", 0.5, 0, 0], ["O", "6i", 0.1704, 0.8296, 0.6762]], "relaxed_in": "r²SCAN+U (U = 1 eV on Pu)", "starting_structure": "a calculated one from the Alexandria database"}, "values": {"is_altermagnet": false, "largest_spin_moment_within_a_sphere_μB": 3.53}, "ground_state": {"method": "r²SCAN+U", "program": "dft", "energy_above_hull_meV_per_atom": 18, "magnetic_order": "antiferromagnetic", "kind_of_order_is_decided_in_this_method": false}, "notes_on_the_results": {"notes": ["In the calculated order, spins are opposed in 2/3 of the Pu–Pu pairs at 6.03 Å and in none at 7.44 Å. The real crystal's pattern can be another.", "It isn't an altermagnet, since a translation takes one spin's atoms to the other's, which makes the two spins' bands the same at every k-point. None of the orders that were searched is one.", "The remaining notes are on the crystal's structure and ground state.", "The magnetic order is undecided, since the lowest states are too close to rank with confidence.", "The gap depends on the order: in r²SCAN+U and on the same k-points, another state, with a net moment of 4.0 μB per formula unit, has a gap that is 0.08 eV narrower."]}}